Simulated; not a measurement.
{"formula": "NaHgIF2", "space_group": "P2_1/m", "property": "effective masses", "method": {"name": "r²SCAN+rVV10 without spin–orbit coupling or phonons, as the bare bands' conductivity masses, averaged over each edge's carriers at 300 K", "program": "The DFT code and BoltzTraP2 26.3.1", "known_error": "In our tests against HSE06 with spin–orbit coupling, r²SCAN's mean masses were 8% off for the electrons of 12 semiconductors and 13% off for the holes of nine, which were mostly too light."}, "notes": ["A carrier's mass is the harmonic mean over directions.", "The distance to the next band is the least at one k-point, among the states within 0.1 eV of the edge.", "Spin–orbit coupling on its heavy atoms can change the masses markedly.", "Values are capped at 50 mₑ. A heavier mass is only rough, and the interpolation's noise can make it far too light.", "The remaining notes are on the crystal's structure and ground state.", "The gap of a halide in r²SCAN+rVV10 is typically 25 to 35% too narrow, by our tests.", "With spin–orbit coupling a gap in r²SCAN+rVV10 is usually too narrow, so it needn't be nearer the real one than the gap without."], "structure": {"cell": {"a": 6.429, "b": 4.366, "c": 7.677, "beta": 102.48}, "sites": [["Na", "2e", 0.1248, 0.25, 0.4053], ["Hg", "2e", 0.193, 0.25, 0.9093], ["I", "2e", 0.5229, 0.25, 0.7565], ["F", "2e", 0.9452, 0.25, 0.6236], ["F", "2e", 0.9974, 0.25, 0.1086]], "relaxed_in": "r²SCAN+rVV10", "starting_structure": "a calculated one from the Alexandria database"}, "values": {"electron_mass_mₑ": 0.44, "electron_masses_by_direction_mₑ": {"at 12° from a": 0.31, "along b": 0.54, "at 12° from the normal to the ab plane": 0.55}, "electron_density_of_states_mass_mₑ": 0.44, "effective_density_of_conduction_states_at_300_K_per_cm3": 7.3e+18, "conduction_bottom_at": "Γ", "distance_to_the_next_conduction_band_eV": 1.16, "hole_mass_mₑ": 1.7, "hole_masses_by_direction_mₑ": {"along b": 0.7, "along c": 2.9, "normal to the bc plane": "over 50"}, "hole_density_of_states_mass_mₑ": 3.8, "effective_density_of_valence_states_at_300_K_per_cm3": 1.9e+20, "valence_top_at": "Γ", "distance_to_the_next_valence_band_eV": 0.08}, "ground_state": {"method": "r²SCAN+rVV10", "program": "dft", "energy_above_hull_meV_per_atom": 44, "magnetic_order": "none"}, "notes_on_the_results": {"notes": ["Holes, whose edge lies at Γ: 0.70 mₑ along b, 2.87 along c and 170 normal to the bc plane, with a harmonic mean of 1.68. Their density-of-states mass, with all bands and valleys, is 3.82 mₑ. At the edge's own wavevector, the next band lies 0.16 eV lower. Among the states within 0.1 eV of the edge, that vertical distance falls to about 0.08 eV."]}, "run_times": {"this_property": ["r²SCAN+rVV10 single point with band energies, 6 runs (10 atoms, 50 k-points): from 6 s (bands at 62 k-points) to 18 s (bands at 266 k-points) on 16 vCPUs, summing to 74 s.", "BoltzTraP2, band interpolation and Boltzmann transport (10 atoms, 5 bands, 627 irreducible k-points): 29 s on 4 vCPUs (AMD EPYC).", "Together these used 22 vCPU-minutes."]}}